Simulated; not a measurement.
{"formula": "SrCu2F8", "space_group": "I-4", "property": "band gap under pressure", "method": {"name": "r²SCAN, from cells of slightly less and more volume with the shape and atoms relaxed, at 0 K", "program": "dft", "known_error": "In our tests of r²SCAN on nine mostly stiff crystals without moments, the gap's dE/d ln V was on average 1.0 eV from the measured one and its dE/dP 7 meV per GPa, though a soft crystal's error per GPa can be many times that."}, "notes": ["The remaining notes are on the crystal's structure and ground state.", "In our tests on oxides and fluorides of Cu or Ag that is beyond divalent, the gap in r²SCAN was typically 45 to 65% narrower than HSE06's, which may itself be too wide."], "caution": "Some of these results are doubtful; see the notes after them.", "structure": {"cell": {"a": 9.149, "c": 6.821}, "sites": [["Sr", "2a", 0, 0, 0], ["Sr", "2c", 0, 0.5, 0.25], ["Cu", "8g", 0.1591, 0.2168, 0.622], ["F", "8g", 0.0174, 0.8296, 0.7004], ["F", "8g", 0.0506, 0.7799, 0.2781], ["F", "8g", 0.1, 0.3878, 0.5458], ["F", "8g", 0.1647, 0.2489, 0.0295]], "relaxed_in": "r²SCAN", "starting_structure": "a guess, made by putting other elements into a known structure and scaling its cell"}, "values": {"gap_slope_with_pressure_meV_per_GPa": -3.5, "gap_slope_with_log_volume_eV": 0.12, "least_direct_gap_slope_with_log_volume_eV": 0.12, "hydrostatic_bulk_modulus_GPa": 35.3}, "ground_state": {"method": "r²SCAN", "program": "dft", "energy_above_hull_meV_per_atom": 50, "band_gap_eV": 1.86, "magnetic_order": "none"}, "notes_on_the_results": {"notes": ["With 2% less and more volume (steps of 0.02 in ln V), and the shape and atoms relaxed, the pressure changes by +0.76 and −0.66 GPa, which is a bulk modulus of 35.3 GPa. Each 1% of volume changes a by 0.22% and c by 0.55%.", "The r²SCAN gap changes by −4 meV when squeezed and by +1 meV when stretched, so dE/d ln V is 0.12 eV and dE/dP is −3.5 meV per GPa. The two sides differ, so that slope is rough.", "The least direct gap changes by −5 meV when squeezed and by 0 meV when stretched, so its dE/d ln V is 0.12 eV and its dE/dP is −3.5 meV per GPa. The two sides differ, so that slope is rough.", "A slope of under 1 eV in the volume is within the method's error, so even its sign is unsure."]}, "run_times": {"this_property": ["r²SCAN relaxation in a fixed cell, 5 runs (22 atoms, 160 k-points): from 16 s (1 step) to 58 s (4 steps) on 16 vCPUs (Intel Xeon), summing to 3.0 min.", "r²SCAN single point with band energies, 3 runs (22 atoms, 32 k-points, bands at 28 k-points): 29 to 30 s each on 4 vCPUs (Intel Xeon), summing to 89 s.", "Together these used 53 vCPU-minutes."]}}